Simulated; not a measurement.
{"formula": "Mn2TiGa", "space_group": "Fm-3m", "property": "Bader charges", "method": {"name": "r²SCAN, with Bader's analysis of the density", "program": "our DFT code", "known_error": "In our tests on over 100 crystals, our DFT code's and VASP's mean charges of an element differed by 0.01 e in the median, and by about 0.3 e at most, in perchlorates, where our DFT code's match a calculation with all the electrons."}, "notes": ["A Bader charge is not an oxidation state: in a salt it's usually smaller, and in an alloy it also counts how the atoms share the space.", "Our own script averages the atoms' charges, and gives any maximum of the density on a bond between two like atoms of a non-metal or metalloid to those atoms.", "Electrons between the atoms, as in an electride, count as an atom's unless the density has a maximum there.", "The remaining notes are on the crystal's structure and ground state.", "r²SCAN can give a metal moments that are too large, or that the real one lacks, and can choose the wrong order.", "r²SCAN's large moments on Mn made several metals' volumes over 5% too large in our tests."], "values": {"mean_charges_e": {"Mn": -0.16, "Ti": 0.94, "Ga": -0.63}, "mean_basin_volumes_Å3": {"Mn": 14.5, "Ti": 11.3, "Ga": 16.7}}, "structure": {"cell": {"a": 6.108}, "sites": [["Mn", "8c", 0.25, 0.25, 0.25], ["Ti", "4a", 0, 0, 0], ["Ga", "4b", 0.5, 0.5, 0.5]], "relaxed_in": "r²SCAN", "starting_structure": "a calculated one from the Open Quantum Materials Database"}, "ground_state": {"method": "r²SCAN", "program": "our DFT code", "energy_above_hull_meV_per_atom": 15, "magnetic_order": "ferrimagnetic"}, "run_times": {"this_property": ["Our DFT code, r²SCAN single point with Bader charges (4 atoms, 16×16×16 k-mesh, spin-polarised): 51 s on 4 vCPUs (Intel Xeon)."]}}